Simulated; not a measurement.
{"formula": "H3BO3", "space_group": "P-1", "property": "orbital make-up of the electronic states", "method": {"name": "r²SCAN+rVV10, with Löwdin's projections of the states", "program": "our DFT code", "known_error": "In our tests on 61 crystals, our DFT code and VASP agreed within 0.05 eV on a centre and 1 point on a share nine times in ten, but another choice of orbitals often changes a share by 10 to 60% of itself, and typically moves a centre by 0.1 eV, or by 0.3 for an early metal's d and 0.7 for a metal's p."}, "notes": ["Our DFT code projects the states on free atoms' orbitals, made orthogonal by Löwdin's method, and our own script averages over energy, so counts and shares are approximate.", "A shell's centre is the mean energy of the middle 80% of its filled states, over all its element's atoms, and its marks are the means around their 10% and 90% points. Its count includes its share of the bonds, so a formally empty shell has one too.", "What a shell has below the lowest energy that is counted, as in the 2s bands of N, O and F, is left out, so its count can be short.", "Energies are from the valence-band top, and states are counted down to −12 eV. A shell may have gaps between its marks, so its centre is a mean and needn't be a level. Weight in a distant band can pull a mark far out, and the centre too.", "The shares of the highest filled and the lowest empty state are means over any states that are degenerate with them. Those within 0.3 eV can differ, since a flatter band nearby can outweigh that state.", "The remaining notes are on the crystal's structure and ground state.", "In a crystal of molecules, the gap in r²SCAN+rVV10 was typically 35 to 45% narrower than by G₀W₀ in our tests."], "caution": "Some of these results are doubtful; see the notes after them.", "structure": {"cell": {"a": 6.037, "b": 6.93, "c": 6.956, "alpha": 119.68, "beta": 92.17, "gamma": 102.5}, "sites": [["H", "2i", 0.2345, 0.2669, 0.0206], ["H", "2i", 0.239, 0.0511, 0.4549], ["H", "2i", 0.2536, 0.693, 0.1641], ["H", "2i", 0.2544, 0.9111, 0.7308], ["H", "2i", 0.2573, 0.3457, 0.3848], ["H", "2i", 0.2596, 0.622, 0.8051], ["B", "2i", 0.2327, 0.3103, 0.7593], ["B", "2i", 0.2669, 0.6535, 0.4288], ["O", "2i", 0.2204, 0.1783, 0.8554], ["O", "2i", 0.2354, 0.2142, 0.5339], ["O", "2i", 0.2455, 0.5399, 0.8885], ["O", "2i", 0.2603, 0.7804, 0.3288], ["O", "2i", 0.2712, 0.7524, 0.655], ["O", "2i", 0.2658, 0.4269, 0.301]], "relaxed_in": "r²SCAN+rVV10", "starting_structure": "a calculated one from the Materials Project"}, "values": {"filled_shells": {"H 1s": {"electrons_per_atom": 0.4, "centre_eV": -6.16, "lower_mark_eV": -7.2, "upper_mark_eV": -3.0}, "B 2p": {"electrons_per_atom": 1.1, "centre_eV": -4.07, "lower_mark_eV": -6.6, "upper_mark_eV": -2.1}, "O 2p": {"electrons_per_atom": 5.0, "centre_eV": -2.72, "lower_mark_eV": -6.8, "upper_mark_eV": -0.3}}, "shares_within_0.3_eV_of_the_valence_band_top_percent": {"O 2p": 99, "the rest": 1}, "shares_within_0.3_eV_of_the_conduction_band_bottom_percent": {"H 1s": 45, "O 2p": 1, "B 2p": 1, "the rest": 52}, "shares_of_the_highest_filled_state_percent": {"O 2p": 99, "the rest": 1}, "shares_of_the_lowest_empty_state_percent": {"H 1s": 47, "the rest": 53}}, "ground_state": {"method": "r²SCAN+rVV10", "program": "our DFT code", "energy_above_hull_meV_per_atom": 0, "magnetic_order": "none"}, "notes_on_the_results": {"notes": ["The rest of the states lies in shells that aren't named, such as most elements' outer s, or in no orbital, as between the atoms. At the conduction-band bottom it is so large that the named shells are a poor description."]}, "run_times": {"this_property": ["Our DFT code, r²SCAN+rVV10 single point with density of states (28 atoms, 5×5×5 k-mesh, 10×10×10 k-mesh for the density of states): 55 s on 16 vCPUs (AMD EPYC)."]}}